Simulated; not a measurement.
{"formula": "CoSO4", "space_group": "Pnma", "property": "thermal expansion", "method": {"name": "the quasi-harmonic approximation to first order (Grüneisen's relation), by finite displacements in r²SCAN+U", "program": "The DFT code for the forces and stresses, with our own scripts for the phonons and their sums", "known_error": "In our test of r²SCAN on 31 insulators without moments, mostly simple and all bonded in three dimensions, the mean coefficient near 300 K was typically 9% from the measured one, and nine in ten were within 20%, while the seven whose axes were compared, all uniaxial, were typically 1 × 10⁻⁶/K off along an axis and 4 at worst, which a crystal that expands more may exceed."}, "notes": ["The phonons are frozen waves at 2 special wavevectors, in supercells of up to 48 atoms, with the crystal pulled and pushed by up to 0.8%.", "The modes and the stiffness are kept as at 0 K, so above 300 K a real crystal's coefficient usually rises further than these do.", "The full quasi-harmonic approximation, which lets the crystal soften as it swells, tends to overshoot in insulators. Here the full approximation takes each frequency as a straight line in the strain. In our test on seven cubic crystals, a fifth to a third of its rise over the first-order value came from that simplification.", "The listed modes are at the volume of 0 K, and their Grüneisen parameters are for pressure from all sides. A single mode's is less sure than a group's, above all at a low frequency.", "Left out are defects, melting and other changes of phase, and any anharmonicity beyond the modes' shift with strain.", "The spins are held in their order of 0 K at every temperature, so the change of volume as that order is lost, as in Invar, is left out too, as is their heat capacity.", "Heat's excitation of an ion's low-lying d or f levels isn't calculated, so where such levels are unequally filled the axes can be far off.", "A mean coefficient is over the directions, and at one temperature unless a range is named. The bulk moduli are Reuss's bound. Those at 0 and 300 K are the static lattice's at those temperatures' volumes, so they have only the softening that comes from swelling. The modes are grouped by frequency, and their Grüneisen parameters are weighted by heat capacity. Those, the thermal pressures and any compliances are at the volume of 0 K with zero-point motion, and the mean coefficient is the thermal pressure over three times the modulus there.", "Wavevectors q are in the reciprocal axes of the conventional cell.", "The remaining notes are on the crystal's structure and ground state.", "In our tests on oxides, the gap in r²SCAN with a U missed measured ones by 0.5 eV on average, and was about as often too wide as too narrow.", "r²SCAN+U can choose the wrong magnetic order, or give one to a crystal that really has none."], "caution": "Some of these results are doubtful; see the notes after them.", "structure": {"cell": {"a": 8.637, "b": 6.693, "c": 4.745}, "sites": [["Co", "4a", 0, 0, 0], ["S", "4c", 0.1792, 0.25, 0.4784], ["O", "4c", 0.1259, 0.25, 0.7762], ["O", "4c", 0.3533, 0.25, 0.4621], ["O", "8d", 0.1259, 0.0665, 0.341]], "relaxed_in": "r²SCAN+U (U = 2.3 eV on Co)", "starting_structure": "a measured one from the Crystallography Open Database"}, "values": {"mean_linear_expansion_at_300_K_1e-6_per_K": 12.4, "expansion_by_axis_at_300_K_1e-6_per_K": {"a": 2.2, "b": 26, "c": 8.9}, "thermal_pressure_by_axis_at_300_K_MPa_per_K": {"a": 2.6, "b": 3.6, "c": 2.3}, "compliances_at_0_K_per_TPa": {"S11": 7.55, "S22": 10.4, "S33": 11.1, "S12": -2.55, "S13": -3.53, "S23": -2.05}, "mean_linear_expansion_by_temperature_1e-6_per_K": {"100 K": 7.5, "200 K": 11.0, "300 K": 12.4, "400 K": 13.1, "500 K": 13.6, "700 K": 14.1, "1000 K": null, "1300 K": null}, "mean_linear_expansion_from_300_to_1000_K_1e-6_per_K": null, "fully_quasi_harmonic_expansion_at_300_K_1e-6_per_K": 13.5, "mean_gruneisen_parameter_at_300_K": 1.24, "mean_frequency_by_third_of_the_modes_cm-1": {"lowest": 149, "middle": 398, "highest": 939}, "gruneisen_parameter_by_third_of_the_modes": {"lowest": 1.7, "middle": 1.0, "highest": 0.3}, "part_of_mean_expansion_by_third_of_the_modes_1e-6_per_K": {"lowest": 8.4, "middle": 3.6, "highest": 0.4}, "thermal_pressure_at_300_K_MPa_per_K": 2.9, "zero_point_swelling_percent_of_volume": 0.88, "volume_at_300_K_Å3_per_atom": 11.61, "density_at_300_K_g_per_cm3": 3.69, "static_bulk_modulus_GPa": 81, "bulk_modulus_at_0_K_GPa": 78, "bulk_modulus_at_300_K_GPa": 76, "heat_capacity_at_constant_pressure_at_300_K_J_per_K_mol_atoms": 16.5, "specific_heat_at_300_K_J_per_g_K": 0.638, "calculated_wavevectors": [{"at": "q = (1/2, 0, 0)", "percent_of_zone": 50.0, "modes_as_cm-1_and_gruneisen_parameter": [[57, -0.1], [57, -0.1], [63, 2.3], [63, 2.3], [93, 5.9], [93, 5.9], [127, 1.4], [127, 1.4], [153, 0.8], [153, 0.8], [154, 0.6], [154, 0.6], [155, 1.4], [155, 1.4], [170, 1.56], [170, 1.56], [181, 1.46], [181, 1.46], [191, 0.9], [191, 0.9], [195, 1.93], [195, 1.93], [205, 1.36], [205, 1.36], [224, 0.86], [224, 0.86], [257, 2.24], [257, 2.24], [262, 2.0], [262, 2.0], [307, 1.51], [307, 1.51], [335, 0.58], [335, 0.58], [339, 1.07], [339, 1.07], [447, 0.06], [447, 0.06], [466, 0.21], [466, 0.21], [490, 0.85], [490, 0.85], [500, 0.87], [500, 0.87], [582, 0.1], [582, 0.1], [587, 0.14], [587, 0.14], [598, 0.23], [598, 0.23], [604, 0.29], [604, 0.29], [676, 0.29], [676, 0.29], [689, 0.31], [689, 0.31], [969, 0.32], [969, 0.32], [985, 0.3], [985, 0.3], [1031, 0.23], [1031, 0.23], [1084, 0.27], [1084, 0.27], [1094, 0.21], [1094, 0.21], [1154, 0.43], [1154, 0.43], [1177, 0.32], [1177, 0.32], [1200, 0.42], [1200, 0.42]]}, {"at": "q = (1/2, 0, 1/2)", "percent_of_zone": 50.0, "modes_as_cm-1_and_gruneisen_parameter": [[79, 0.4], [79, 0.4], [83, 6.1], [83, 6.1], [111, 1.0], [111, 1.0], [131, 1.7], [131, 1.7], [151, 2.3], [151, 2.3], [153, 2.6], [153, 2.6], [161, 2.0], [161, 2.0], [173, 0.65], [173, 0.65], [183, 1.19], [183, 1.19], [190, 1.78], [190, 1.78], [195, 0.81], [195, 0.81], [213, 0.74], [213, 0.74], [245, 0.73], [245, 0.73], [251, 2.15], [251, 2.15], [253, 2.1], [253, 2.1], [269, 1.23], [269, 1.23], [306, 0.62], [306, 0.62], [335, 1.25], [335, 1.25], [453, 0.17], [453, 0.17], [474, 0.22], [474, 0.22], [489, 0.83], [489, 0.83], [505, 0.94], [505, 0.94], [579, 0.1], [579, 0.1], [588, 0.1], [588, 0.1], [597, 0.2], [597, 0.2], [603, 0.32], [603, 0.32], [678, 0.3], [678, 0.3], [693, 0.33], [693, 0.33], [966, 0.33], [966, 0.33], [977, 0.34], [977, 0.34], [1031, 0.27], [1031, 0.27], [1043, 0.26], [1043, 0.26], [1129, 0.3], [1129, 0.3], [1167, 0.39], [1167, 0.39], [1180, 0.46], [1180, 0.46], [1205, 0.19], [1205, 0.19]]}]}, "measured": ["Measured: density 3.71 g/cm³ (H0_9 type).", "Measured on CoSO4 (phase not stated): heat capacity 103 J/(mol K) (298 K).", "Measured: volume 11.45 Å³/atom (diffraction)."], "ground_state": {"method": "r²SCAN+U", "program": "dft", "energy_above_hull_meV_per_atom": 0, "magnetic_order": "antiferromagnetic"}, "notes_on_the_results": {"notes": ["As a check, a set that samples the zone more coarsely (one special wavevector, in a supercell of 48 atoms) gives a mean coefficient of 12.7 × 10⁻⁶/K and a mean Grüneisen parameter of 1.27, both at 300 K. Along an axis the two sets' coefficients differ by up to 1.1 × 10⁻⁶/K. Both sets were chosen by the learned potential PET-OMat, which gives 19.6 × 10⁻⁶/K for the mean coefficient at 300 K, on a structure that the potential relaxed and DFT didn't.", "By 1000 K its length along an axis has changed by over 1.7%, beyond which this first-order theory isn't trusted. At face value, and if the crystal stays solid, its mean coefficients in 10⁻⁶/K are 14.4 at 1000 K, 14.5 at 1300 K and an average of 13.8 from 300 to 1000 K, none of which is counted as a result.", "In the coarser set of wavevectors, the Grüneisen parameters of the groups of modes differ by up to 0.06, and their mean frequencies by up to 2%.", "Modes with a negative Grüneisen parameter cancel under 1% of what the rest adds to the mean coefficient. In the coarser set that share is 0%.", "In DFT the crystal has no imaginary mode at the wavevectors that were calculated for these numbers, near the volume that zero-point motion gives it. It is stable throughout the zone in the learned potential PET-OMat, on a structure that the potential relaxed and DFT didn't.", "A separate calculation of its harmonic spectrum, by frozen waves, found no imaginary mode at its own wavevectors."]}, "run_times": {"this_property": ["The learned potential PET-OMat, relaxation, and quasi-harmonic phonons in supercells (24-atom unit cell): 6.8 min on 4 vCPUs (AMD EPYC).", "r²SCAN+U single point, 232 runs (spin-polarised): from 13 s (24 atoms, 90 k-points) to 2.0 min (48 atoms, 24 k-points) on 16 vCPUs, summing to 3.5 h.", "Together these used 56 vCPU-hours."]}}